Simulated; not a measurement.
{"formula": "ZrAl8C7", "space_group": "R-3m", "property": "Bader charges", "method": {"name": "r²SCAN, with Bader's analysis of the density", "program": "our DFT code", "known_error": "In our tests on over 100 crystals, our DFT code's and VASP's mean charges of an element differed by 0.01 e in the median, and by about 0.3 e at most, in perchlorates, where our DFT code's match a calculation with all the electrons."}, "notes": ["Sites are numbered by element in the order of the structure's list, and are given only where an element's atoms differ by 0.05 e or more.", "A Bader charge is not an oxidation state: in a salt it's usually smaller, and in an alloy it also counts how the atoms share the space.", "Our own script averages the atoms' charges, and gives any maximum of the density on a bond between two like atoms of a non-metal or metalloid to those atoms.", "Electrons between the atoms, as in an electride, count as an atom's unless the density has a maximum there."], "caution": "The crystal's structure or ground state is in some doubt; see the notes after the results.", "structure": {"cell": {"a": 3.343, "c": 57.824}, "sites": [["Zr", "3a", 0, 0, 0], ["Al", "6c", 0, 0, 0.1839], ["Al", "6c", 0, 0, 0.2544], ["Al", "6c", 0, 0, 0.3733], ["Al", "6c", 0, 0, 0.4438], ["C", "3b", 0, 0, 0.5], ["C", "6c", 0, 0, 0.217], ["C", "6c", 0, 0, 0.3095], ["C", "6c", 0, 0, 0.4066]], "relaxed_in": "r²SCAN", "starting_structure": "a calculated one from the Materials Cloud three-dimensional crystals database, as copied in the data set Massive Atomic Diversity"}, "values": {"mean_charges_e": {"Zr": 2.08, "Al": 2.37, "C": -3.0}, "charges_of_unlike_sites_e": {"Al1": 2.34, "Al2": 2.4, "Al3": 2.33, "Al4": 2.4, "C1": -3.17, "C2": -3.15, "C3": -2.64, "C4": -3.13}, "mean_basin_volumes_Å3": {"Zr": 11.2, "Al": 4.4, "C": 20.0}}, "ground_state": {"method": "r²SCAN", "program": "our DFT code", "energy_above_hull_meV_per_atom": 11, "magnetic_order": "none"}, "notes_on_the_results": {"notes": ["The remaining notes are on the crystal's structure and ground state.", "The ground state's bands, in r²SCAN, touch or overlap only slightly, and that functional can close a real gap."]}, "run_times": {"this_property": ["Our DFT code, r²SCAN single point with Bader charges (16 atoms, 529 k-points): 10 s on 16 vCPUs (AMD EPYC)."]}}